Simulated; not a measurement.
{"formula": "Ba6Pd2Zn", "space_group": "P-31m", "property": "magnetic ground state among collinear orders", "method": {"name": "r²SCAN", "program": "dft", "known_error": "On metals with no moment on V to Ni or in an f shell in our tests, it told rightly whether a magnet has a net moment or is an antiferromagnet in 4 of 7, gave moments to 7 of 18 that have no magnetic order, and made weak magnets' moments several times too large. Its competing phases and elements may have used any of our builds. Put on one zero, their energies agreed within 0.13 meV per atom in nine of ten, but about one magnetic run in fifty ended in another state."}, "notes": ["The moments are spins alone, and a site's is that within a sphere whose radius is about 0.4 of its atom's shortest bond."], "caution": "Some of these results are doubtful; see the notes after them.", "values": {"magnetic_order": "antiferromagnetic", "kind_of_order_is_decided_in_this_method": false, "net_moment_μB_per_formula_unit": 0.0, "site_moments_μB": {"Zn": [0.09, -0.09]}, "list_of_orders": [{"order": "the ground state's order (spins opposed in all of the Zn–Zn pairs at 7.67 Å and none at 8.03 Å)", "energy_meV_per_magnetic_atom": -5.2}, {"order": "spins opposed in all of the Zn–Zn pairs at 7.67 Å and 2/3 at 8.03 Å", "energy_meV_per_magnetic_atom": -1.1}, {"order": "parallel spins", "energy_meV_per_magnetic_atom": 0}]}, "structure": {"cell": {"a": 8.032, "c": 7.67}, "sites": [["Ba", "6k", 0.3462, 0, 0.234], ["Pd", "2c", "1/3", "2/3", 0], ["Zn", "1b", 0, 0, 0.5]], "relaxed_in": "r²SCAN", "starting_structure": "a calculated one from the Alexandria database"}, "ground_state": {"method": "r²SCAN", "program": "dft", "energy_above_hull_meV_per_atom": null}, "notes_on_the_results": {"notes": ["By their coarse meshes of k-points, the list's energies can be several meV off.", "The magnetic order is undecided, since the lowest states are too close to rank with confidence. The values are for one of them. Spins are opposed in all of the Zn–Zn pairs at 7.67 Å and in none at 8.03 Å. Each spin is spread over several atoms or lies between them. The spin density's absolute value adds up to 1.15 μB per formula unit, and the moments within atomic spheres, without their signs, to 0.11. The state that counts as parallel spins has a net moment of 0.09 μB per formula unit, though part of that state's own spin density is opposed, so that its absolute value adds up to 1.25. DFT often gives a metal weak moments that the real one lacks, so this one's may not be real.", "This is the lowest state found from eight collinear starts. The list's distances and energies, per Zn, are from rougher runs with fewer k-points, on the structure relaxed from parallel spins. With the full k-points, and relaxed only where that promised a gain, this state lies 3.9 meV per Zn below parallel spins. Relaxing this order promised next to no gain, so its structure is the one to which the parallel start relaxed. Most of the moment lies outside the spheres of the atoms that count as magnetic, so these energies aren't couplings between those atoms' spins. The list leaves out the starts that lost their opposed spins, or that were compared only on other k-points."]}}